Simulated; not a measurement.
{"formula": "C18H14Cl4CuN4O10", "space_group": "P-1", "property": "relaxed structure and formation energy", "method": {"name": "r²SCAN+rVV10", "program": "dft", "known_error": "On molecular and organic crystals with hydrogen in our tests, none with a Hubbard U, it put 14 formation energies 0.1 eV per atom below their measured enthalpies, and made volumes 5% too small, on average. Its competing phases and elements may have used any of our builds. Put on one zero, their energies agreed within 0.13 meV per atom in nine of ten, but about one magnetic run in fifty ended in another state."}, "notes": ["The hull is built from a list of measured and predicted phases of these elements, in the same method. Most of those were relaxed by a learned potential and then loosely by DFT, which in a few left the potential's cell as it was.", "In our tests the cohesive energies of 22 transition metals missed by 0.4 eV per atom on average, and a compound carries its elements' errors in proportion.", "The formation energy leaves out zero-point energy, which matters with so much hydrogen, and in our tests those of compounds rich in N–H bonds lay 0.06 to 0.19 eV per atom below their measured enthalpies.", "The cohesive energy is relative to free atoms, and not to free molecules.", "An organic compound can lie far above the hull and still keep, since its bonds change only over high barriers.", "The groups are judged by their atoms' distances, and leave out bonds to metals.", "A label such as C1 counts that element's sites, in the structure's order.", "The formation energy is relative to fcc Cu, graphite, O₂ molecules, N₂ molecules, H₂ molecules and Cl₂ molecules.", "Our list of phases has no other structure of this formula, so none was compared.", "r²SCAN binds monovalent Cu in oxides too weakly against divalent Cu and the metal, by about 0.1 eV for each Cu atom in our test against measurement. So it makes Cu₂O unstable against CuO and Cu, though the real one is stable. r²SCAN binds monovalent Cu in halides too weakly against divalent Cu and the metal, by 0.3 to 0.5 eV for each Cu atom in our tests against measurement. So it makes the real CuCl, CuBr and CuI unstable, and halides with less Cu too stable.", "Without a U, the gap in r²SCAN+rVV10 of a compound with moments on an open d shell can be several times too narrow.", "r²SCAN+rVV10 can choose the wrong magnetic order, or give one to a crystal that really has none."], "caution": "Some of these results are doubtful; see the notes after them.", "values": {"formation_energy_eV_per_atom": -0.439, "energy_above_hull_meV_per_atom": 272, "cohesive_energy_eV_per_atom": 4.92, "band_gap_eV": 1.27, "gap_is_direct": true, "least_direct_gap_eV": 1.27, "density_g_per_cm3": 2.04, "volume_Å3_per_atom": 10.38, "magnetic_order": "ferromagnetic", "kind_of_order_is_decided_in_this_method": false, "net_moment_μB_per_formula_unit": 1.0, "covalent_groups_of_non_metals_per_formula_unit": {"C3H5N2": 2, "C6Cl2O4": 2, "H2O": 2}, "dimensions_of_bonding": 0, "is_polar": false, "nearest_neighbours_Å": {"O–H": 0.98, "N–H": 1.03, "C–H": 1.08, "C–O": 1.24, "C–C": 1.36, "C–Cl": 1.73, "Cu–O": 1.93}, "neighbours": {"Cu": "6 O (2 at 1.93, 2 at 2.01 and 2 at 2.35 Å) [CuO₆ octahedron, uneven bonds, angles 83 to 97°]", "C1": "1 H at 1.08 Å and 2 N at 1.33 Å (N–C–N 108°)", "C2, C3, C7 and C9": "1 O at 1.24 to 1.28 Å and 2 C at 1.38 to 1.54 Å", "C4 and C6": "2 C at 1.38 to 1.42 Å (122° apart) and 1 Cl at 1.73 Å", "C5 and C8": "1 H at 1.08 Å, 1 C at 1.36 Å and 1 N at 1.37 to 1.38 Å (C–C–N 107°)", "O1 and O2": "1 C at 1.27 to 1.28 Å and 1 Cu at 1.93 to 2.01 Å (C–O–Cu 112 to 114°)", "O3": "2 H at 0.98 and 0.99 Å (106° apart) and 1 Cu at 2.35 Å", "O4 and O5": "1 C at 1.24 Å", "N1 and N2": "1 H at 1.03 to 1.04 Å and 2 C at 1.33 to 1.38 Å (C–N–C 109°)", "H1, H5 and H7": "1 C at 1.08 Å", "H2": "1 N at 1.03 Å, facing 1 O at 1.83 Å (N–H···O 162°)", "H3": "1 N at 1.04 Å, facing 1 O at 1.71 Å (N–H···O 170°)", "H4": "1 O at 0.98 Å, facing 1 O at 1.75 Å (O–H···O 164°)", "H6": "1 O at 0.99 Å, facing 1 O at 1.73 Å (O–H···O 151°)", "Cl1 and Cl2": "1 C at 1.73 Å"}, "lowest_mixture_of_other_formulas": [{"formula": "NH4Cl", "space_group": "P-43m", "share_of_atoms": 0.412, "formation_energy_eV_per_atom": -0.706, "structure_is_from": "the Materials Project"}, {"formula": "CO2", "space_group": "Pa-3", "share_of_atoms": 0.294, "formation_energy_eV_per_atom": -1.384, "structure_is_from": "the Materials Project"}, {"formula": "C", "share_of_atoms": 0.255}, {"formula": "Cu3Cl4", "space_group": "I-42m", "share_of_atoms": 0.017, "formation_energy_eV_per_atom": -0.725, "structure_is_from": "OQMD"}, {"formula": "Cu", "share_of_atoms": 0.012}, {"formula": "N2", "space_group": "P4_2/mnm", "share_of_atoms": 0.01, "formation_energy_eV_per_atom": -0.047, "structure_is_from": "the Materials Project"}], "energy_above_that_mixture_meV_per_atom": 272}, "structure": {"cell": {"a": 8.08, "b": 8.521, "c": 9.115, "alpha": 68.8, "beta": 69.87, "gamma": 69.06}, "sites": [["Cu", "1a", 0, 0, 0], ["C", "2i", 0.1046, 0.1683, 0.4707], ["C", "2i", 0.154, 0.6654, 0.9683], ["C", "2i", 0.1914, 0.6694, 0.1178], ["C", "2i", 0.2241, 0.5129, 0.9206], ["C", "2i", 0.2726, 0.9609, 0.3485], ["C", "2i", 0.2986, 0.5218, 0.2034], ["C", "2i", 0.3383, 0.3609, 0.0026], ["C", "2i", 0.3325, 0.9286, 0.4818], ["C", "2i", 0.3835, 0.3688, 0.1506], ["O", "2i", 0.0532, 0.8078, 0.8982], ["O", "2i", 0.1193, 0.8127, 0.1568], ["O", "2i", 0.2803, 0.056, 0.8374], ["O", "2i", 0.4039, 0.2204, 0.9669], ["O", "2i", 0.4915, 0.2399, 0.2168], ["N", "2i", 0.1305, 0.1098, 0.345], ["N", "2i", 0.2261, 0.0599, 0.5549], ["H", "2i", -0.0002, 0.28, 0.5022], ["H", "2i", 0.0533, 0.1635, 0.2607], ["H", "2i", 0.24, 0.0731, 0.659], ["H", "2i", 0.3167, 0.1342, 0.8703], ["H", "2i", 0.3176, 0.8926, 0.257], ["H", "2i", 0.3803, 0.9475, 0.8439], ["H", "2i", 0.4383, 0.8252, 0.5325], ["Cl", "2i", 0.177, 0.5057, 0.7524], ["Cl", "2i", 0.3355, 0.524, 0.3783]], "relaxed_in": "r²SCAN+rVV10", "before_relaxation": {"source": "a measured one from the Crystallography Open Database", "space_group": "P-1", "cell": {"a": 8.264, "b": 8.747, "c": 9.179, "alpha": 70.33, "beta": 71.57, "gamma": 67.32}, "sites": [["Cu", "1a", 0, 0, 0], ["C", "2i", 0.1062, 0.1592, 0.472], ["C", "2i", 0.1536, 0.6688, 0.969], ["C", "2i", 0.1909, 0.6725, 0.1199], ["C", "2i", 0.2215, 0.5191, 0.9225], ["C", "2i", 0.2748, 0.9575, 0.3499], ["C", "2i", 0.2956, 0.5272, 0.2043], ["C", "2i", 0.333, 0.3663, 0.0057], ["C", "2i", 0.3341, 0.9245, 0.4817], ["C", "2i", 0.3779, 0.3734, 0.155], ["O", "2i", 0.0551, 0.8113, 0.898], ["O", "2i", 0.1203, 0.8159, 0.1576], ["O", "2i", 0.2796, 0.0502, 0.844], ["O", "2i", 0.3963, 0.2284, 0.9708], ["O", "2i", 0.4816, 0.2438, 0.2216], ["N", "2i", 0.1329, 0.1044, 0.3469], ["N", "2i", 0.2261, 0.0518, 0.5559], ["H", "2i", 0.0177, 0.2572, 0.497], ["H", "2i", 0.0709, 0.1533, 0.2747], ["H", "2i", 0.2349, 0.0605, 0.6435], ["H", "2i", 0.306, 0.129, 0.871], ["H", "2i", 0.3216, 0.8926, 0.2753], ["H", "2i", 0.377, 0.953, 0.849], ["H", "2i", 0.43, 0.8328, 0.5154], ["Cl", "2i", 0.1737, 0.5103, 0.7557], ["Cl", "2i", 0.3343, 0.529, 0.3785]]}}, "measured": ["Measured at an unlisted temperature: a = 8.264 Å, b = 8.747 Å, c = 9.179 Å, α = 70.33°, β = 71.57° and γ = 67.32° (Juric et al., RSC Adv., 2016; COD 7225652). The relaxed volume is 6.0% smaller. In the measured cell, the relaxed fractional coordinates put every atom but H within 0.09 Å of its measured place, and every H within 0.23 Å. A measured place of H is often rough, above all where it was found with X-rays, which hardly see H and put it too near the atom that it is bonded to."], "notes_on_the_results": {"notes": ["DFT reaches this structure both by itself and after a learned potential has taken the relaxation's first steps. No distortion of lower symmetry was looked for, except any that an order of spins or orbitals brings, so the crystal may be unstable against one.", "Its volume ends 6% smaller than in the measured structure from which it began. The calculation leaves out thermal and zero-point expansion.", "The strongest bonds, judged by their lengths, form separate CuH₄C₁₂O₁₀Cl₄ and C₃H₅N₂ groups, and the shortest contact between those is O–H at 1.71 Å. Between atoms other than H it is O–O at 2.64 Å.", "The magnetic order is undecided, since the lowest states are too close to rank with confidence. The spins lie 8.1 Å or more apart and hardly couple, so they would be paramagnetic at all but the lowest temperatures.", "The band gap is direct, at a point near k = (0.32, 0.31, 0.57). Both edges of the gap belong to the minority spin. The conduction bands are as low at the zone-boundary point k = (0.5, 0, 0.5), to within 0.01 eV. Here k is in the reciprocal axes of the conventional cell."]}, "run_times": {"relaxation_and_ground_state": ["The learned potential PET-MAD, first guess at the structure, which DFT may not use (51 atoms): 35 s on 4 vCPUs (AMD EPYC).", "r²SCAN+rVV10 single point, 18 runs: from 3 s (51 atoms, 12 k-points, light settings) to 42 s (51 atoms, 3×3×3 k-mesh, spin-polarised) on 16 vCPUs, summing to 4.3 min.", "r²SCAN+rVV10 relaxation, 6 runs (spin-polarised): from 35 s (51 atoms, 3×3×3 k-mesh, 2 steps) to 2.6 min (51 atoms, 3×3×3 k-mesh, 12 steps) on 16 vCPUs, summing to 7.9 min.", "r²SCAN+rVV10 single point with band energies, 3 runs (51 atoms, 80 k-points, spin-polarised): from 38 s (bands at 30 k-points) to 1.7 min (bands at 31 k-points) on 16 vCPUs, summing to 3.1 min.", "Together these used 4.1 vCPU-hours."]}}